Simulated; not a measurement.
{"formula": "InAsSe", "space_group": "Pnma", "property": "infrared spectrum", "method": {"name": "r²SCAN+rVV10, from the harmonic vibrations at Γ and the Born charges, with the response to a field in r²SCAN", "program": "dft", "known_error": "In our tests of r²SCAN on 200 measured infrared and Raman lines of 41 crystals, half of the frequencies were within 1.6% and nine in ten within 7%, soft ones worst, but no intensity was compared with a measurement."}, "notes": ["By symmetry, the optical modes are 6Ag + 3B1g + 6B2g + 3B3g, seen in Raman spectra alone; 5B1u + 2B2u + 5B3u, seen in infrared spectra alone; and 3Au, seen in neither.", "Only a few kinds of bond are examined in naming a mode's motion, so it may also stretch others.", "The lines are at their harmonic, transverse frequencies. Stability away from Γ wasn't calculated. Intensities are areas, averaged over directions and for a mole of the formula as it's written. A relative one has the largest as 100, and is null where symmetry forbids the line. Brackets give the direction of the field that is absorbed. Only the main shares of the kinetic energy are given."], "caution": "Some of these results are doubtful; see the notes after them.", "structure": {"cell": {"a": 7.496, "b": 3.895, "c": 11.003}, "sites": [["In", "4c", 0.1605, 0.25, 0.0845], ["As", "4c", 0.0074, 0.25, 0.4242], ["Se", "4c", 0.0491, 0.25, 0.8461]], "relaxed_in": "r²SCAN+rVV10", "starting_structure": "a calculated one from the Alexandria database"}, "values": {"infrared_active_lines": 12, "strongest_line_cm-1": 177, "its_intensity_km_per_mol": 157, "total_intensity_km_per_mol": 408, "highest_polar_longitudinal_frequency_cm-1": 245, "lines": [{"frequency_cm-1": 10, "symmetry": "B1u (∥ c)", "relative_intensity": 0, "raman_active": false, "kinetic_energy": "In 43%, Se 29%, As 28%"}, {"frequency_cm-1": 35, "symmetry": "Au", "relative_intensity": null, "raman_active": false, "kinetic_energy": "In 58%, Se 35%"}, {"frequency_cm-1": 42, "symmetry": "B3u (∥ a)", "relative_intensity": 0, "raman_active": false, "kinetic_energy": "In 60%, Se 40%"}, {"frequency_cm-1": 59, "symmetry": "Ag", "relative_intensity": null, "raman_active": true, "kinetic_energy": "In 68%, Se 32%"}, {"frequency_cm-1": 60, "symmetry": "Au", "relative_intensity": null, "raman_active": false, "kinetic_energy": "As 92%"}, {"frequency_cm-1": 61, "symmetry": "B3u (∥ a)", "relative_intensity": 0, "raman_active": false, "kinetic_energy": "As 100%"}, {"frequency_cm-1": 66, "symmetry": "B2g", "relative_intensity": null, "raman_active": true, "kinetic_energy": "In 69%, Se 31%"}, {"frequency_cm-1": 67, "symmetry": "B2u (∥ b)", "relative_intensity": 2, "raman_active": false, "kinetic_energy": "As 72%, In 20%"}, {"frequency_cm-1": 67, "symmetry": "B1g", "relative_intensity": null, "raman_active": true, "kinetic_energy": "In 67%, Se 33%"}, {"frequency_cm-1": 68, "symmetry": "B3g", "relative_intensity": null, "raman_active": true, "kinetic_energy": "In 67%, Se 33%"}, {"frequency_cm-1": 72, "symmetry": "B1u (∥ c)", "relative_intensity": 0, "raman_active": false, "kinetic_energy": "As 71%, In 22%"}, {"frequency_cm-1": 97, "symmetry": "Ag", "relative_intensity": null, "raman_active": true, "kinetic_energy": "In 59%, Se 24%, As 17%"}, {"frequency_cm-1": 103, "symmetry": "B2g", "relative_intensity": null, "raman_active": true, "kinetic_energy": "In 55%, Se 26%, As 19%"}, {"frequency_cm-1": 138, "symmetry": "B1u (∥ c)", "relative_intensity": 24, "raman_active": false, "kinetic_energy": "Se 69%, In 22%"}, {"frequency_cm-1": 138, "symmetry": "B3u (∥ a)", "relative_intensity": 41, "raman_active": false, "kinetic_energy": "Se 67%, In 23%"}, {"frequency_cm-1": 145, "symmetry": "B2g", "relative_intensity": null, "raman_active": true, "kinetic_energy": "Se 73%, In 23%"}, {"frequency_cm-1": 146, "symmetry": "Ag", "relative_intensity": null, "raman_active": true, "kinetic_energy": "Se 73%, In 24%"}, {"frequency_cm-1": 175, "symmetry": "B1u (∥ c)", "relative_intensity": 27, "raman_active": false, "kinetic_energy": "Se 45%, As 39%, In 16%"}, {"frequency_cm-1": 177, "symmetry": "B3u (∥ a)", "relative_intensity": 1, "raman_active": false, "kinetic_energy": "Se 42%, As 38%, In 20%"}, {"frequency_cm-1": 177, "symmetry": "B2u (∥ b)", "relative_intensity": 100, "raman_active": false, "kinetic_energy": "Se 63%, In 37%"}, {"frequency_cm-1": 177, "symmetry": "Au", "relative_intensity": null, "raman_active": false, "kinetic_energy": "Se 62%, In 38%"}, {"frequency_cm-1": 180, "symmetry": "B1g", "relative_intensity": null, "raman_active": true, "kinetic_energy": "Se 52%, In 25%, As 24%"}, {"frequency_cm-1": 182, "symmetry": "B3g", "relative_intensity": null, "raman_active": true, "kinetic_energy": "Se 59%, In 28%"}, {"frequency_cm-1": 184, "symmetry": "Ag", "relative_intensity": null, "raman_active": true, "kinetic_energy": "Se 60%, As 34%"}, {"frequency_cm-1": 185, "symmetry": "B2g", "relative_intensity": null, "raman_active": true, "kinetic_energy": "Se 58%, As 36%"}, {"frequency_cm-1": 190, "symmetry": "B3g", "relative_intensity": null, "raman_active": true, "kinetic_energy": "As 87%", "motion": "stretches As–As"}, {"frequency_cm-1": 191, "symmetry": "B1g", "relative_intensity": null, "raman_active": true, "kinetic_energy": "As 76%, Se 16%", "motion": "stretches As–As"}, {"frequency_cm-1": 232, "symmetry": "B1u (∥ c)", "relative_intensity": 11, "raman_active": false, "kinetic_energy": "In 55%, As 25%, Se 20%", "motion": "stretches In–As"}, {"frequency_cm-1": 232, "symmetry": "B3u (∥ a)", "relative_intensity": 53, "raman_active": false, "kinetic_energy": "In 55%, As 24%, Se 21%", "motion": "stretches In–As"}, {"frequency_cm-1": 238, "symmetry": "Ag", "relative_intensity": null, "raman_active": true, "kinetic_energy": "As 78%, In 17%"}, {"frequency_cm-1": 245, "symmetry": "B2g", "relative_intensity": null, "raman_active": true, "kinetic_energy": "As 85%", "motion": "stretches As–As"}, {"frequency_cm-1": 260, "symmetry": "Ag", "relative_intensity": null, "raman_active": true, "kinetic_energy": "As 69%, In 26%", "motion": "stretches In–As and As–As"}, {"frequency_cm-1": 261, "symmetry": "B2g", "relative_intensity": null, "raman_active": true, "kinetic_energy": "As 56%, In 35%", "motion": "stretches In–As"}]}, "ground_state": {"method": "r²SCAN+rVV10", "program": "dft", "energy_above_hull_meV_per_atom": 41, "magnetic_order": "none"}, "notes_on_the_results": {"notes": ["The Born charges, as means over directions and each element's atoms, are 2.68 for In, −0.33 for As and −2.35 for Se. A line's dipole needn't follow from the mean Born charges, since their principal values run from −0.78 to −0.04 for As.", "The lowest vibration at Γ, at 10 cm⁻¹, is too near zero to tell whether the crystal would distort.", "The remaining notes are on the crystal's structure and ground state.", "At its size, the gap in r²SCAN+rVV10 is typically 20 to 40% too narrow, by our tests, and can be under half the real one."]}, "run_times": {"this_property": ["r²SCAN+rVV10 finite-difference Γ-point phonons with their ground state (12 atoms, 72 k-points): 5.0 min on 4 vCPUs (AMD EPYC).", "r²SCAN DFPT permittivity and Born charges with their ground state (12 atoms, 72 k-points, 200-point k-mesh for the density and further k-points of its own for the field's response): 3.8 min on 16 vCPUs (AMD EPYC).", "Together these used 80 vCPU-minutes."]}}